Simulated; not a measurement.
{"formula": "TlCrSn2Cl8", "space_group": "P-1", "property": "magnetic ordering temperature, exchange couplings and magnons", "method": {"name": "r²SCAN+U+rVV10 (U = 1 eV on Cr) fit to collinear orders' energies, with a classical Monte Carlo", "program": "The DFT code and UppASD 6.0.2", "known_error": "On oxides and fluorides with a U it was mostly too low, and came within a quarter of the measured ordering temperature for 7 of 9 in our first test but only 1 of 11 in a second, where it gave 0.1 to 2 times the measured one, and it was far too high for a ferromagnetic iodide."}, "notes": ["These values belong to the calculated collinear order, which may well not be the real one, and another order would have others.", "The couplings are from the energies of collinear orders, with the relaxed crystal held. 14 runs were made, in cells of up to 24 atoms. The k-meshes have 16 to 24 points.", "The model leaves out anisotropy, which can hold a collinear order against a small gain.", "The Curie–Weiss temperature is much rougher than an ordering temperature, and can have the wrong sign where couplings compete.", "A coupling's neighbours are the number of such pairs that an atom of its first site has, on average.", "With the same couplings, quantum spins S would have mean-field and Curie–Weiss temperatures (S + 1)/S times as large as these classical ones.", "With a U the couplings and magnons may still be too strong. Classical spins order too low, which can hide that in the temperature.", "The values leave out spin–orbit coupling.", "The remaining notes are on the crystal's structure and ground state.", "In our tests on five chlorides and bromides, the gap in r²SCAN with a U was up to 1.5 eV too narrow.", "r²SCAN+U+rVV10 can choose the wrong magnetic order, or give one to a crystal that really has none."], "caution": "Some of these results are doubtful; see the notes after them.", "structure": {"cell": {"a": 6.42, "b": 6.462, "c": 8.219, "alpha": 90.03, "beta": 109.39, "gamma": 98.81}, "sites": [["Tl", "1a", 0, 0, 0], ["Cr", "1b", 0, 0, 0.5], ["Sn", "2i", 0.3553, 0.4646, 0.7277], ["Cl", "2i", 0.1008, 0.7152, 0.3851], ["Cl", "2i", 0.2106, 0.2256, 0.3688], ["Cl", "2i", 0.2526, 0.5517, 0.9988], ["Cl", "2i", 0.3244, 0.0405, 0.7559]], "relaxed_in": "r²SCAN+U+rVV10 (U = 1 eV on Cr)", "starting_structure": "a calculated one from the Alexandria database"}, "values": {"curie_temperature_K": null, "mean_field_temperature_K": null, "curie_weiss_temperature_K": 1.6, "model_keeps_the_order": false, "magnon_bandwidth_meV": null, "mean_spins_with_what_they_induce_μB": {"Cr": 3.0}, "chief_couplings": [{"pair": "Cr–Cr", "distance_Å": 6.42, "neighbours": 2, "J_meV": -0.15}, {"pair": "Cr–Cr", "distance_Å": 6.46, "neighbours": 2, "J_meV": 0.19}, {"pair": "Cr–Cr", "distance_Å": 8.22, "neighbours": 2, "J_meV": -0.04}, {"pair": "Cr–Cr", "distance_Å": 8.38, "neighbours": 2, "J_meV": 0.24}, {"pair": "Cr–Cr", "distance_Å": 8.59, "neighbours": 2, "J_meV": -0.02}]}, "ground_state": {"method": "r²SCAN+U+rVV10", "program": "dft", "energy_above_hull_meV_per_atom": 35, "magnetic_order": "ferromagnetic", "kind_of_order_is_decided_in_this_method": false}, "notes_on_the_results": {"notes": ["Some of its fitted couplings may be false, so none of these values can be relied on.", "They are fitted to E = −Σ J e·e over pairs of unit vectors, so a positive J favours parallel spins. There are 5 couplings, out to 8.6 Å, which take in those of longer bonds. The fit misses the energies by 0.02 meV per spin, where those energies span 0.98 meV per spin. One of the orders lies 0.13 meV per spin below the calculated order.", "All of one atom's couplings add up to: Cr +0.42 meV.", "Cooled in UppASD, the model ends in a spiral with a period of about 14 Å, 0.14 meV per spin below this order. That gain is 40.4% of the cooled state's energy. In that state the Cr–Cr pairs at 6.42 Å that are parallel in this order have a mean cosine of +0.31, and the Cr–Cr pairs at 8.22 Å that are parallel in this order have a mean cosine of −0.94.", "In a classical Monte Carlo (UppASD) the cooled state orders at 1.4 K, against 2.7 K in mean field. Since that state isn't the collinear order that was calculated, neither of its temperatures is given as a value.", "The fit has strong couplings of opposite signs at about 8.2 Å. They may stand in for a longer bond that it lacks, in which case its ordering temperature and magnons may be far off.", "The remaining notes are on the crystal's structure and ground state.", "The crystal's relaxation moved far from the starting structure.", "The magnetic order is undecided, since the lowest states are too close to rank with confidence.", "The gap depends on the order: in r²SCAN+U+rVV10 and on the same k-points, another state, with opposed spins and no net moment, has a gap that is 0.08 eV wider."]}, "run_times": {"this_property": ["r²SCAN+U+rVV10 single point, 14 runs (24 atoms, spin-polarised): from 6 s (16 k-points) to 44 s (18 k-points) on 16 vCPUs, summing to 5.0 min.", "UppASD, classical Heisenberg Monte Carlo temperature scan with the model's ground state (1 spin and 5 couplings per cell, supercells of some thousands of spins): 21 s on 16 vCPUs (AMD EPYC).", "Together these used 85 vCPU-minutes."]}}